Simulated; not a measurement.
{"material": "amorphous Si₅₇Al₃₈Ti₅ oxide", "family": "silicate, aluminate and oxynitride glasses", "design": {"Al": 38, "Mg": 0, "Sr": 0, "La": 0, "Y": 0, "Sc": 0, "Ta": 0, "Ti": 5, "nitrogen": 0}, "nominal_atomic_percent": {"Si": 20.29, "Al": 13.52, "Ti": 1.78, "O": 64.41}, "method": "A learned potential (a NEP fitted to r²SCAN) cooled 16 melts of about 399 atoms from 3750 K at 7 K/ps in LAMMPS. Anions were kept from pairing in the melts, and any percentage of N in the name is of the anions. The densities and neighbours are the potential's, at 300 K, over the 16 that stayed amorphous. The mean coordination counts the anions around a cation, which lie within 2.4 Å of Al, 2.1 Å of Si and 2.55 Å of Ti. The neighbours are counted in the same way. The rest are means over small cells, which the potential quenched faster. r²SCAN in the DFT code relaxed the atoms without spin, in a cell whose volume the potential had set, and HSE06 was run on the result. A gap lies between a cell's highest filled and lowest empty levels at Γ, so tail and defect states count. The formation energy is from the elements' crystals and O₂ and N₂ molecules, with no correction. The quench is many orders of magnitude faster than any real melt's, and the glass has no hydrogen or pores, so a deposited film may be denser or lighter. This composition may crystallise or unmix when it is really melted.", "check_against_measurements": {"summary": "This method's density was compared with 56 measurements on bulk silicate, aluminate and oxynitride glasses, of which 23 were new after the potential's last refit. It was 4% low on average and 11% low at worst, in the only glass with Ta, and a change between two glasses was off by 3.7% (root mean square). Only one glass had Ti, and every one with nitrogen also had Mg, Sr, Sc, Y or La. The number density is the same quantity over the known mean mass, so it has the same errors. No deposited film was compared, and nor was any gap, formation energy or coordination number.", "properties": {"density": {"bar": "met", "least_change_taken_as_resolved": "8%"}, "number density": {"bar": "met", "least_change_taken_as_resolved": "8%"}}}, "density_g_per_cm3": {"mean": 2.414, "standard_error": 0.013}, "atoms_per_nm3": {"mean": 70.904, "standard_error": 0.379}, "mean_coordination": {"mean": 4.123, "standard_error": 0.006}, "formation_energy_ev_per_atom": {"mean": -2.977, "standard_error": 0.005}, "r2scan_gap_ev": {"mean": 3.536, "standard_error": 0.249}, "hse06_gap_ev": {"mean": 4.918, "standard_error": 0.24}, "each_glass_density_g_per_cm3": [2.354, 2.401, 2.369, 2.35, 2.542, 2.433, 2.376, 2.446, 2.398, 2.48, 2.434, 2.381, 2.405, 2.371, 2.418, 2.46], "neighbours": {"Al": {"O": {"number": 4.226, "distance_angstrom": 1.806}}, "Si": {"O": {"number": 4.002, "distance_angstrom": 1.628}}, "Ti": {"O": {"number": 4.717, "distance_angstrom": 1.927}}}, "small_cells": {"asked": 6, "relaxed": 6, "with_hse06": 6, "whose_relaxation_ended_early": 0, "with_crystalline_order": 0}, "run_times": ["a learned potential's quench at 7 K/ps in LAMMPS, 4 melts to a run, 4 runs (399 atoms): 3,642 to 3,796 s each on 4 vCPUs (AMD EPYC).", "a learned potential's quench of 6 small cells in LAMMPS (79 atoms): 213 s on 4 vCPUs (AMD EPYC).", "r²SCAN relaxation, 6 runs (76 to 81 atoms): 23 to 61 s each on 16 vCPUs (AMD EPYC, Intel Xeon).", "r²SCAN single point, 6 runs (76 to 81 atoms): 5 to 10 s each on 16 vCPUs (AMD EPYC, Intel Xeon).", "HSE06 single point, 6 runs (76 to 81 atoms): 12 to 22 s each on 16 vCPUs (AMD EPYC, Intel Xeon)."]}